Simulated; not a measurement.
{"formula": "FeSiO3", "space_group": "C2/c", "property": "magnetic ground state among collinear orders", "method": {"name": "r²SCAN+U (U = 2.5 eV on Fe)", "program": "dft", "known_error": "On oxides and halides with a U in our tests, it told rightly whether a magnet has a net moment or is an antiferromagnet in 158 of 184, missed measured ordered moments by 0.3 μB on average, and gave an order to 10 of 11 that really have none. Its competing phases and elements may have used one too. Put on one zero, their energies agreed within 0.13 meV per atom in nine of ten, but about one magnetic run in fifty ended in another state."}, "notes": ["The moments are spins alone, and a site's is that within a sphere whose radius is about 0.4 of its atom's shortest bond.", "A label such as Fe1 counts that element's sites, in the structure's order.", "The measured crystal that matches it was made under high pressure, and may be only metastable at normal pressure.", "In our tests on oxides, the gap in r²SCAN with a U missed measured ones by 0.5 eV on average, and was about as often too wide as too narrow."], "caution": "Some of these results are doubtful; see the notes after them.", "values": {"magnetic_order": "antiferromagnetic", "kind_of_order_is_decided_in_this_method": true, "net_moment_μB_per_formula_unit": 0.0, "site_moments_μB": {"Fe1": [3.51, -3.51], "Fe2": [3.35, -3.35], "O1": [0.06, -0.06], "O2": [0.08, -0.08]}, "list_of_orders": [{"order": "the ground state's order (spins opposed in none of the Fe1–Fe2 pairs at 3.01 Å, none of the Fe1–Fe1 pairs at 3.18 Å and all of the Fe2–Fe2 pairs at 4.74 Å)", "energy_meV_per_magnetic_atom": -1.4}, {"order": "spins opposed in none of the Fe1–Fe2 pairs at 3.01 Å, none of the Fe1–Fe1 pairs at 3.18 Å and half of the Fe2–Fe2 pairs at 4.74 Å", "energy_meV_per_magnetic_atom": -0.7}, {"order": "parallel spins", "energy_meV_per_magnetic_atom": 0}, {"order": "spins opposed in all of the Fe1–Fe2 pairs at 3.01 Å, none of the Fe1–Fe1 pairs at 3.18 Å and all of the Fe2–Fe2 pairs at 4.74 Å", "energy_meV_per_magnetic_atom": 5.8}]}, "structure": {"cell": {"a": 9.73, "b": 9.161, "c": 5.284, "beta": 108.61}, "sites": [["Fe", "4e", 0, 0.0966, 0.25], ["Fe", "4e", 0, 0.7451, 0.25], ["Si", "8f", 0.1994, 0.4145, 0.2381], ["O", "8f", 0.1206, 0.2615, 0.1305], ["O", "8f", 0.1246, 0.0865, 0.6598], ["O", "8f", 0.145, 0.4715, 0.4844]], "relaxed_in": "r²SCAN+U (U = 2.5 eV on Fe)", "starting_structure": "a calculated one from the Materials Project"}, "ground_state": {"method": "r²SCAN+U", "program": "dft", "energy_above_hull_meV_per_atom": 3}, "notes_on_the_results": {"notes": ["By their coarse meshes of k-points, the list's energies can be several meV off.", "The crystal's relaxation moved far from the starting structure.", "Spins are parallel out to 3.22 Å, and opposed in all of the Fe2–Fe2 pairs at 4.74 Å and in all of the Fe1–Fe2 pairs at 5.05 Å. The spins form alternating (100) layers, 4.6 Å apart.", "This is the lowest state found from 28 collinear starts. The list's distances and energies, per Fe, are from rougher runs with fewer k-points, on the structure relaxed from parallel spins. With the full k-points, and relaxed only where that promised a gain, this state lies 1.4 meV per Fe below parallel spins. Relaxing this order promised next to no gain, so its structure is the one to which the parallel start relaxed. The list leaves out further states, from +2.8 up.", "The electrons with a U may settle in several states, and this is the lowest that a search found in this cell."]}}